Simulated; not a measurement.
{"what": "The passage of one Co atom through graphene with a divacancy whose 4 rim atoms each carry one H.", "series": ["Metals through graphene with a divacancy whose 4 rim atoms each carry one H (the metal changes)", "Co through openings in graphene (the opening changes)"], "method": "Plane-wave PAW DFT in our DFT code, with a smooth cutoff about 510 eV, Gaussian smearing of 0.05 eV, a dipole correction and a search for lower electronic states at each minimum and top. Structures, and every value that names no other method, are from r²SCAN+rVV10 on a shifted 2×2 k-mesh, at its own lattice constant. The values of HSE06+rVV10, rev-vdW-DF2, RPBE are single points at those structures, and not their own minima or saddles. HSE06's rVV10 has our DFT code's own fitted damping. RPBE has no dispersion. Each value under energies includes the change that r²SCAN+rVV10 gave on a shifted 4×4 k-mesh. The periodic cell is neutral, with one guest, and the sheet free-standing, with no substrate, metal film or field. Energies are static, with no zero-point or thermal terms, and with collinear spin and no spin–orbit coupling.", "search": "The learned potential PET-MAD-S 1.6 proposed the structures: it dropped the atom on up to ten spots of each face (or of one, where they're alike) and put it at 16 random places in the sheet, all within 2.5 Å of the defect's middle, and relaxed 1 way through, of which 1 had its minima relaxed in DFT. The minima and tops given here were then relaxed in r²SCAN+rVV10, with every atom free and the cell fixed, the tops by a climbing elastic band. The atom was also dropped into the widest channel, and straight over the potential's best landing, in r²SCAN+rVV10 itself. The path is the lowest over all those hops, which may be joined through copies by symmetry. Hops that looked far lower than the highest weren't climbed. No path was tried on which the atom stays behind in place of one of the sheet's, so a lower route may exist. As the faces are alike, r²SCAN+rVV10 also climbed a band, with no proposal, from one or more of the stops on the lowest path found until then to the same stop turned over, so that the way out could be a copy of the way in. The landings and the path were chosen on the coarser k-mesh. In choosing the deepest minimum, one more within 0.15 eV of the lowest was also compared on the finer one.", "lab_check": "The barriers are unchecked, as we found no measured one for a metal's passage through a known opening. Against related measurements, mostly on supported sheets or bulk crystals, r²SCAN+rVV10 missed two of our marks. Taking a top under the free atom's energy plus 0.3 eV as passable, it gave 4 of 5 reported outcomes (3 of them inferred with DFT's help), but not the only one that was blocked, Au at bilayer silica. For K on graphene it gave a binding 46% (0.46 eV) stronger, and a height just over 7% lower, than those on graphite, against marks of 25% and 7%. It met our marks on 6 bond lengths in graphene's holes (1.2% off on average; 4 are EXAFS fits of N-doped carbon powders) and on adatoms' sites and magnetism (5 of 6 right, but not Co's site).", "known_errors": "The search can miss a lower path or minimum. A second one, with other random starts and twice the effort, moved 5 of 58 random cases' barriers by over 0.1 eV: one down by 0.4 eV (53%), and four up by 8 to 14%. Another learned potential led DFT to a barrier over 0.1 eV lower in 2 of 27 (by 4 to 5%), and to such a deeper minimum in 1 of 28 (by 7% of its binding). Cells about twice as large moved 10 barriers by 0.05 eV on average (1.5% of their mean, but 45% of the smallest), and their binding energies by up to 7%, though the cases that depend most on the k-mesh weren't among them. In 4 cases VASP, on the same structures, differed by up to 0.02 eV in the barrier (at most 8%) and up to 0.13 eV in the binding energy (29% of that one).", "definitions": "A minimum counts if the guest has pulled none of the sheet's atoms from its place and lies within 3.3 Å of the defect's axis, or else only where no other was found. A landing is the lowest such one that an atom dropped from that side relaxed into, which can lie within the sheet, or at which the proposed paths stopped at over 0.5 Å from the middle on that side, if the way from there has the same top. A barrier is the path's top over that landing, so it leaves out the energy to get away again afterwards. The binding energy is the free atom's and the empty sheet's, less that of the deepest minimum that counts, which needn't lie on the path. A height is over the sheet's middle plane, as that lies about the atom. The solid metal is hcp Co.", "empty_sheet": {"cell": "C70H4", "unstrained_lattice_constant_A": 2.455, "faces_are_alike": true, "widest_straight_channel_radius_to_the_nuclei_A": 1.35, "buckling_A": 1.16, "cell_moment_muB": {"r²SCAN+rVV10": 0.0, "HSE06+rVV10": 0.0, "rev-vdW-DF2": 0.0, "RPBE": 0.0}, "work_function_of_the_upper_face_eV": 4.27, "about": "This is the lowest form that was found from starts near the plain cut. One whose atoms have hopped to other sites could be lower.", "largest_move_as_the_opening_relaxed_A": 1.48}, "free_atom_moment_muB": {"r²SCAN+rVV10": 3.0, "HSE06+rVV10": 3.0, "rev-vdW-DF2": 3.0, "RPBE": 3.0}, "outcome": "A trap lies on the path, out of which the atom has to climb about 1.0 eV in r²SCAN+rVV10, more than the barrier from above. In r²SCAN+rVV10 the cell's moment is 3 μB at the upper landing and 1 at the top, so the barrier assumes that the spin changes freely on the way. In r²SCAN+rVV10 the opening holds the atom 1.1 eV more tightly than the perfect sheet does, so getting away costs more than passing.", "energies": {"binding_energy_eV": {"r²SCAN+rVV10": 1.87, "HSE06+rVV10": 0.64, "rev-vdW-DF2": 2.4, "RPBE": 1.41}, "top_over_the_free_atom_eV": {"r²SCAN+rVV10": -0.9, "HSE06+rVV10": 0.04, "rev-vdW-DF2": -1.34, "RPBE": -0.51}, "top_over_the_deepest_minimum_eV": {"r²SCAN+rVV10": 0.97, "HSE06+rVV10": 0.67, "rev-vdW-DF2": 1.06, "RPBE": 0.9}, "deepest_minimum_over_the_solid_metal_eV": {"r²SCAN+rVV10": 3.02}, "top_over_the_solid_metal_eV": {"r²SCAN+rVV10": 3.99}, "deepest_minimum_over_an_adatom_on_the_perfect_sheet_eV": {"HSE06+rVV10": -0.36, "rev-vdW-DF2": -1.62, "RPBE": -1.27}, "top_over_an_adatom_on_the_perfect_sheet_eV": {"HSE06+rVV10": 0.31, "rev-vdW-DF2": -0.56, "RPBE": -0.38}}, "landing_from_above": {"height_A": 1.53, "nearest_neighbours_A": {"C": [2.12, 2.12, 2.16, 2.16]}, "guest_hirshfeld_moment_muB": 2.56, "guest_bader_charge_e": 0.46, "largest_move_of_a_sheet_atom_A": 0.2, "cell_moment_muB": {"r²SCAN+rVV10": 3.0, "HSE06+rVV10": 3.0, "rev-vdW-DF2": 1.0, "RPBE": 1.0}, "work_function_of_the_upper_face_eV": 4.1}, "deepest_minimum": {"nearest_neighbours_A": {"H": [1.6, 1.6], "C": [1.97, 1.97, 1.99, 1.99]}, "guest_hirshfeld_moment_muB": 0.39, "guest_bader_charge_e": 0.66, "largest_move_of_a_sheet_atom_A": 0.47, "cell_moment_muB": {"r²SCAN+rVV10": 1.0, "HSE06+rVV10": 1.0, "rev-vdW-DF2": 0.0, "RPBE": 0.0}, "about_the_moments": "On the finer k-mesh r²SCAN+rVV10 gives the cell 0.76 μB, so these moments, and the splitting of any levels, come partly from the coarser one.", "work_function_of_the_upper_face_eV": 4.04}, "top_of_the_path": {"nearest_neighbours_A": {"H": [1.66, 1.66], "C": [1.92, 2.02]}, "guest_hirshfeld_moment_muB": 1.27, "guest_bader_charge_e": 0.65, "cell_moment_muB": {"r²SCAN+rVV10": 1.0, "HSE06+rVV10": 1.0, "rev-vdW-DF2": 1.0, "RPBE": 1.0}, "work_function_of_the_upper_face_eV": 4.11, "energy_of_bending_the_sheet_alone_eV": 1.89}, "path": {"about": "From above to below, in r²SCAN+rVV10, without the finer mesh. Energies count from the landing from above, and the images' include the smearing's entropy.", "steps": [{"minimum_eV": 0.0, "height_A": 1.53, "nearest_neighbours_A": {"C": [2.12, 2.12, 2.16, 2.16]}}, {"hop": "climbed", "top_eV": 0.39, "images_height_A": [1.53, 1.18, 0.8, 0.11, -0.37], "images_eV": [0.0, 0.13, 0.39, -0.21, -0.5], "images_cell_moment_muB": [3.0, 1.0, 1.0, 1.0, 1.0]}, {"minimum_eV": -0.5, "height_A": -0.37, "nearest_neighbours_A": {"H": [1.62, 1.63, 1.67], "C": [1.92, 1.94, 1.95, 1.98]}}, {"hop": "climbed", "top_eV": 0.44, "images_height_A": [-0.37, 0.31, 0.84, 0.41, 0.34], "images_eV": [-0.5, -0.11, 0.44, -0.08, -0.53], "images_cell_moment_muB": [1.0, 1.0, 1.0, 1.0, 0.0]}, {"minimum_eV": -0.53, "height_A": 0.34, "nearest_neighbours_A": {"H": [1.6, 1.6], "C": [1.98, 1.98, 2.0, 2.0]}}, {"hop": "climbed", "top_eV": -0.41, "images_height_A": [0.34, 0.34, 0.29, 0.14, -0.0, -0.18, -0.29, -0.34, -0.34], "images_eV": [-0.53, -0.53, -0.51, -0.43, -0.38, -0.45, -0.51, -0.53, -0.53], "images_cell_moment_muB": [0, 0, 0, 0, 0, 0, 0, 0, 0]}, {"minimum_eV": -0.53, "height_A": -0.34, "nearest_neighbours_A": {"H": [1.6, 1.6], "C": [1.98, 1.98, 2.0, 2.0]}}, {"hop": "a copy of another by symmetry", "top_eV": 0.44, "images_height_A": [-0.34, -0.41, -0.84, -0.31, 0.37], "images_eV": [-0.53, -0.08, 0.44, -0.11, -0.5], "images_cell_moment_muB": [0.0, 1.0, 1.0, 1.0, 1.0]}, {"minimum_eV": -0.5, "height_A": 0.37, "nearest_neighbours_A": {"H": [1.62, 1.63, 1.67], "C": [1.92, 1.94, 1.95, 1.98]}}, {"hop": "a copy of another by symmetry", "top_eV": 0.39, "images_height_A": [0.37, -0.11, -0.8, -1.18, -1.53], "images_eV": [-0.5, -0.21, 0.39, 0.13, 0.0], "images_cell_moment_muB": [1.0, 1.0, 1.0, 1.0, 3.0]}, {"minimum_eV": 0.0, "height_A": -1.53, "nearest_neighbours_A": {"C": [2.12, 2.12, 2.16, 2.16]}}], "crosses_this_far_from_the_axis_A": 0.0, "higher_paths_tops_eV": [0.71]}, "structures": {"about": "Cartesian positions in Å, from r²SCAN+rVV10, of the guest and of 24 of the sheet's atoms about its way.", "cell": [[14.728, 0.0, 0.0], [-7.364, 12.755, 0.0], [0.0, 0.0, 14.0]], "empty": ["C -1.83 2.49 0.25", "C -0.61 1.87 0.58", "C 1.84 -3.91 -0.16", "C 0.61 -1.87 -0.58", "C 1.83 -2.49 -0.25", "C 1.92 0.40 0.58", "C 3.07 -0.34 0.25", "C 0.61 2.52 0.52", "C 1.87 1.79 0.52", "C 0.62 3.92 0.30", "C 3.05 -1.76 0.00", "C 3.08 2.50 0.30", "C -4.30 -0.36 -0.16", "C -3.08 -2.50 -0.30", "C -3.07 0.34 -0.25", "C -1.92 -0.40 -0.58", "C -3.05 1.76 0.00", "C -0.62 -3.92 -0.30", "C -1.87 -1.79 -0.52", "C -0.61 -2.52 -0.52", "H -1.04 0.14 -0.86", "H -0.64 0.83 0.86", "H 1.04 -0.14 0.86", "H 0.64 -0.83 -0.86"], "landing_from_above": ["Co -0.80 -1.38 1.20", "C -1.82 2.49 0.32", "C -0.60 1.89 0.64", "C 1.84 -3.90 -0.15", "C 0.59 -1.83 -0.39", "C 1.83 -2.49 -0.13", "C 1.94 0.43 0.63", "C 3.07 -0.33 0.31", "C 0.63 2.54 0.56", "C 1.89 1.81 0.55", "C 0.63 3.93 0.30", "C 3.04 -1.76 0.09", "C 3.09 2.51 0.30", "C -4.30 -0.36 -0.14", "C -3.11 -2.52 -0.40", "C -3.07 0.34 -0.13", "C -1.88 -0.41 -0.39", "C -3.04 1.75 0.10", "C -0.63 -3.95 -0.40", "C -1.88 -1.81 -0.56", "C -0.63 -2.54 -0.56", "H -1.04 0.15 -0.78", "H -0.61 0.86 0.96", "H 1.06 -0.10 0.96", "H 0.65 -0.82 -0.78"], "deepest_minimum": ["Co -0.07 -0.11 0.29", "C -1.80 2.46 0.21", "C -0.56 1.80 0.48", "C 1.83 -3.90 -0.15", "C 0.58 -1.81 -0.48", "C 1.82 -2.47 -0.19", "C 1.84 0.42 0.48", "C 3.03 -0.33 0.21", "C 0.65 2.55 0.50", "C 1.88 1.84 0.50", "C 0.63 3.94 0.32", "C 3.03 -1.75 0.02", "C 3.09 2.52 0.32", "C -4.29 -0.36 -0.15", "C -3.09 -2.52 -0.35", "C -3.05 0.34 -0.19", "C -1.86 -0.40 -0.48", "C -3.03 1.75 0.02", "C -0.63 -3.94 -0.35", "C -1.88 -1.84 -0.53", "C -0.65 -2.55 -0.53", "H -1.18 0.11 -1.21", "H -0.67 0.96 1.31", "H 1.17 -0.10 1.31", "H 0.69 -0.96 -1.21"], "top_of_the_path": ["Co 0.04 -0.62 0.54", "C -1.84 2.51 0.12", "C -0.61 1.90 0.31", "C 1.84 -3.90 -0.17", "C 0.65 -1.84 -0.80", "C 1.86 -2.50 -0.34", "C 1.82 0.33 0.50", "C 3.04 -0.36 0.14", "C 0.62 2.53 0.43", "C 1.83 1.77 0.44", "C 0.62 3.94 0.36", "C 3.05 -1.77 -0.08", "C 3.05 2.48 0.28", "C -4.30 -0.35 -0.17", "C -3.08 -2.49 -0.22", "C -3.08 0.36 -0.34", "C -1.93 -0.41 -0.71", "C -3.05 1.77 -0.13", "C -0.61 -3.91 -0.26", "C -1.87 -1.80 -0.54", "C -0.61 -2.53 -0.57", "H -1.16 0.08 -1.29", "H -0.63 0.85 0.15", "H 1.33 -0.15 1.48", "H 0.77 -1.14 -1.63"]}, "run_times": ["relaxation with r²SCAN+rVV10 in our DFT code (2 atoms): 4 s on 8 vCPUs (AMD EPYC).", "starting structures, relaxed by the learned potential PET-MAD-S 1.6 (74 atoms): 76 s on 4 vCPUs (AMD EPYC).", "r²SCAN+rVV10 relaxations in our DFT code, with searches for lower electronic states, 20 runs (74 to 75 atoms): 94 to 1,236 s each on 16 vCPUs (AMD EPYC, Intel Xeon).", "a search for resting places and paths, by the learned potential PET-MAD-S 1.6 (75 atoms): 567 s on 8 vCPUs (AMD EPYC).", "r²SCAN+rVV10 climbing elastic band in our DFT code, with a search for lower electronic states at its top, 4 runs (75 atoms): 392 to 2,078 s each on 16 vCPUs (AMD EPYC).", "single points in our DFT code, with searches for lower electronic states, by r²SCAN+rVV10, rev-vdW-DF2, RPBE, 6 runs (1 to 75 atoms): 174 to 713 s each on 16 vCPUs (AMD EPYC).", "HSE06+rVV10 single point in our DFT code, started from r²SCAN+rVV10's, with searches for lower electronic states, 4 runs (1 to 75 atoms): 31 to 39 s each on one H200.", "HSE06+rVV10 single point in our DFT code, started from r²SCAN+rVV10's, with searches for lower electronic states (75 atoms): 49 s on one H100.", "single points in our DFT code, with searches for lower electronic states, by r²SCAN+rVV10 (74 atoms): 99 s on 16 vCPUs (AMD EPYC).", "r²SCAN+rVV10 relaxation of the solid metal in our DFT code (2 atoms): 12 s on 8 vCPUs (AMD EPYC)."]}